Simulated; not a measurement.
{"formula": "CeZr2GeO8", "space_group": "I-42m", "property": "Bader charges", "method": {"name": "r²SCAN, with Bader's analysis of the density", "program": "our DFT code", "known_error": "In our tests on over 100 crystals, our DFT code's and VASP's mean charges of an element differed by 0.01 e in the median, and by about 0.3 e at most, in perchlorates, where our DFT code's match a calculation with all the electrons."}, "notes": ["A Bader charge is not an oxidation state: in a salt it's usually smaller, and in an alloy it also counts how the atoms share the space.", "Our own script averages the atoms' charges, and gives any maximum of the density on a bond between two like atoms of a non-metal or metalloid to those atoms.", "The remaining notes are on the crystal's structure and ground state.", "The gap in r²SCAN is typically 20 to 30% too narrow, by our tests."], "values": {"mean_charges_e": {"Ce": 2.47, "Zr": 2.68, "Ge": 2.48, "O": -1.29}, "mean_basin_volumes_Å3": {"Ce": 14.4, "Zr": 10.2, "Ge": 7.0, "O": 12.4}}, "structure": {"cell": {"a": 5.098, "c": 10.876}, "sites": [["Ce", "2a", 0, 0, 0], ["Zr", "4d", 0, 0.5, 0.25], ["Ge", "2b", 0, 0, 0.5], ["O", "8i", 0.204, 0.204, 0.1664], ["O", "8i", 0.2057, 0.2057, 0.4099]], "relaxed_in": "r²SCAN", "starting_structure": "a calculated one, made by putting other elements into a structure from the Materials Project or the Crystallography Open Database and relaxing it with the learned potential PET-OMat"}, "ground_state": {"method": "r²SCAN", "program": "our DFT code", "energy_above_hull_meV_per_atom": 38, "magnetic_order": "none"}, "run_times": {"this_property": ["Our DFT code, r²SCAN single point with Bader charges (12 atoms, 256 k-points): 13 s on 4 vCPUs (AMD EPYC)."]}}